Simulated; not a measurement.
{"formula": "CaCuO2", "space_group": "P4/mmm", "property": "barrier to an ion's migration", "of": {"ion": "Ca", "charge": 2, "mechanism": "vacancy", "path": "the easiest that leads in all three directions"}, "method": {"name": "r²SCAN in a supercell, on paths from nudged elastic bands in the learned potential PET-OMat", "program": "The DFT code, with UPET 0.3.1 and ASE 3.30 for the paths"}, "notes": ["The barrier is the least energy, above the lowest form of one isolated vacancy, at which the hops that were found join into one network in three directions. The energy to make the vacancy, its binding to other defects, and zero-point motion are left out.", "The potential's own figures and the size corrections come from structures that the learned potential PET-OMat relaxed and DFT didn't. The potential was trained on PBE, and has no notion of charge.", "Each energy has its own size correction, for the strain between the defect and its periodic copies, which the potential finds in a cell of 256 atoms. By a sum over point charges, the charge's interaction with its copies makes the barrier too high by about 1.1 eV divided by the static permittivity, which wasn't calculated.", "The search follows a limited number of forms and hops, and can miss a lower path.", "Fixed settings of the search for hops, unless a run says otherwise: BFGS relaxes the defect's forms to 0.015 eV/Å or for 150 steps, whichever comes first. Each hop is first relaxed halfway along, in up to 5 of the roomiest ways past the atoms in between. Only hops that may bear on a barrier, and a few more, get a band, by one of those ways. Another way gets one only if its middle lies below that band's top, so a lower way can be missed. A band starts with 5 to 9 images between its ends, and has springs of 1 eV/Å² and the improved tangent. FIRE moves it to 0.3 eV/Å or for 25 steps, and then, with its top image climbing and looser limits for the others, to 0.04 eV/Å or for 80 steps. A band that passes a resting place is split there. A top image that hasn't settled is then moved on its own, by BFGS. A hop is given up if its ends relax to other places, if over 0.12 eV/Å is left on its top image, or if an atom jumps over 2.2 Å between images. In a larger cell BFGS relaxes each form and saddle to 0.01 eV/Å or for 110 steps, with a saddle kept from moving along its band. Any band still running 120 minutes into the search is stopped, and so is any relaxation at 180 minutes.", "Fixed settings of DFT's correction of a hop: it takes up to 10 quasi-Newton steps, which start from the potential's force constants and move no atom over 0.2 Å. They end once the next is predicted to change the energy by under 0.02 eV, or 0.06 after the last that is allowed, and that change is added. A saddle whose first forces reach 0.15 eV/Å (rms) is also tested by a step off it, if any step is left.", "The remaining notes are on the crystal's structure and ground state.", "A non-collinear magnetic order, of which none was calculated, may be lower.", "r²SCAN can choose the wrong magnetic order, or give one to a crystal that really has none."], "caution": "Some of these results are doubtful; see the notes after them.", "structure": {"cell": {"a": 3.837, "c": 3.162}, "sites": [["Ca", "1a", 0, 0, 0], ["Cu", "1d", 0.5, 0.5, 0.5], ["O", "2e", 0, 0.5, 0.5]], "relaxed_in": "r²SCAN", "starting_structure": "a calculated one from the Materials Project"}, "values": {"barrier_in_all_three_directions_eV": 3.13, "hops_calculated_in_DFT": [{"between": "two Ca sites", "length_Å": 3.84, "direction": "along a", "saddle_above_the_lowest_form_eV": 3.13}], "neighbours_of_the_moving_ion": {"at_the_limiting_saddle": "2 O at 2.12 Å and 4 Cu at 2.59 to 2.89 Å", "nearest_other_atom_there": "O at 2.97 Å", "nearest_O_there_had_they_not_moved": "1.61 Å", "nearest_O_when_it_is_on_its_lattice_site": "8 at 2.49 Å"}, "size_correction_in_the_barrier_eV": -0.19, "by_the_learned_potential_alone": {"barrier_in_all_three_directions_eV": 2.98, "energies_along_the_limiting_hop_without_size_correction_eV": [0.0, 0.46, 1.55, 2.68, 3.17, 2.67, 1.49, 0.44, 0.0], "limiting_hop_bows_by_Å": 0.4}}, "ground_state": {"method": "r²SCAN", "program": "dft", "energy_above_hull_meV_per_atom": 8, "magnetic_order": "antiferromagnetic"}, "notes_on_the_results": {"notes": ["The supercell has 64 atoms and repeats every 9.9 Å, with the crystal's lattice held. The vacancy is made by removing Ca²⁺, against a uniform background charge, so no polaron goes with it. The crystal's gap is too narrow to tell whether the vacancy keeps that charge, or passes some of it to the bands.", "The path also needs 1 other kind of hop, with a lower saddle, which this calculation left to the potential.", "The supercell's net moment is 0.0 μB with the vacancy at rest, and 0.0 at the saddle. Each was started from one pattern of spins, and other states of the spins or orbitals, which weren't searched, could shift the barrier.", "On the potential's vacancy and saddle, r²SCAN found forces of 0.10 eV/Å (rms). Relaxing them in r²SCAN moved atoms by up to 0.09 Å. That took 1 step for the vacancy and 1 step for the saddle.", "Of 4 candidate hops, the potential has a finished band for 2. With no correction for the cell's size, it has the limiting hop's top at 3.17 eV. The lowest hop that this calculation left to the potential is one of 3.16 Å along c, with its top at 1.60 eV.", "The easiest path, which crosses the crystal along c, takes 1.47 eV, by a calculation that rests partly on structures which only the potential relaxed.", "To the potential this lattice is squeezed, with a mean pressure of 4.3 GPa, which can shift its own values. PET-OMat takes no spins as input, and learned mostly from parallel ones.", "In the supercell the potential has 1.60 eV for the saddle that limits its own easiest path, and on the same structures, with no atom moved, a second potential, MACE-MPA-0, has 1.62 eV.", "The remaining notes are on the crystal's structure and ground state.", "Learned potentials relaxed some other structures of this formula and put them higher, and DFT didn't calculate them, so one may still be lower.", "Without a U, the gap in r²SCAN of a compound with moments on an open d shell can be several times too narrow."]}, "run_times": {"this_property": ["The learned potential PET-OMat, relaxations and nudged elastic bands for a vacancy's hops, then single points of the smaller cell in MACE-MPA-0 (63 atoms, at least 2 paths, minima and saddles relaxed again with 255 atoms): 96 s on 16 vCPUs (AMD EPYC).", "The learned potential PET-OMat, finite-difference Hessian to precondition DFT's steps, 2 runs (63 atoms): 43 to 44 s each on 4 vCPUs (AMD EPYC).", "r²SCAN single point, 2 runs (63 atoms, 2×2×2 k-mesh, spin-polarised, charged cell): 66 s each on 4 vCPUs (AMD EPYC).", "r²SCAN single point, 2 runs (63 atoms, 2×2×2 k-mesh, spin-polarised, charged cell): 22 to 25 s each on 16 vCPUs (AMD EPYC).", "Together these used 53 vCPU-minutes."]}}